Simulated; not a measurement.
{"material": "amorphous Hf₆₄Al₃₆ oxide", "family": "amorphous high-κ oxides", "design": {"base": "Hf", "second": "Al", "second_percent": 36, "third": null, "third_percent": 0, "fourth": null, "fourth_percent": 0, "nitrogen": 0}, "nominal_atomic_percent": {"Al": 12.77, "Hf": 22.7, "O": 64.54}, "method": "One cell of this glass, which learned potentials quenched from the melt and DFT then relaxed. One cell's values scatter about the glass's. Springs kept the hot anions from pairing. So fast a quench leaves more disorder than a real glass has, and the composition may really crystallise or unmix. VASP then calculated the cells in r²SCAN+rVV10 at one k-point, without spin. A cell counts as relaxed if no force is over 0.15 eV/Å. A learned potential proposes how the ions follow a strain or a field, and directions in which it slides are pinned. That can leave one cell's modulus a fifth too high. The moduli are Voigt's averages, an upper bound. Neighbours are counted within 1.32 times the cation's usual distance to its three nearest anions, and their means are over the cations. The mean bond length averages each kind of bond's median. The formation energy is from the elements' crystals and molecules, whose runs had their own cutoff and k-meshes, with no correction. The electrons' responses are plain r²SCAN's. The spectrum is of independent electrons on a finer mesh, with the empty bands raised by HSE06's shift. Tauc's line is fitted where α is 30,000 to 200,000 per cm, and no gap is given where it ends well below the cells' lowest transitions. The index is at 633 nm, from ε∞ in a finite field, with that spectrum's dispersion.", "check_against_measurements": {"summary": "Against measurements on dense films and bulk glasses of oxides and oxynitrides, this method's mean error, and its root-mean-square error in a change, were: density 1% low and 5% (45 cases); Young's modulus 18% low and 21% (29 cases); index 1% high and 3% (34 cases); dielectric constant κ 3% low and 37% (76 cases); Tauc gap 13% low and 23% (31 cases, and 1 with no value). Over amorphous materials of all sorts, they were 1% high and 2% for 50 bond lengths, and 1% high and 13% for 53 coordination numbers. No formation energy or thermal conductivity was compared.", "properties": {"density": {"bar": "met", "least_change_taken_as_resolved": "12%"}, "Young's modulus": {"bar": "missed, with an error in a change of 21% (23% among films), against a bar of 11% and 64% for predicting no change", "least_change_taken_as_resolved": "26%"}, "refractive index": {"bar": "missed, with an error in a change of 4.1% among films, against a bar of 3.5% and 19% for predicting no change", "least_change_taken_as_resolved": "7%"}, "dielectric constant κ": {"bar": "missed, with an error in a change of 37% (45% among films), against a bar of 15% and 90% for predicting no change", "least_change_taken_as_resolved": "57%"}, "Tauc gap": {"bar": "missed, with an error in a change of 23%, against a bar of 9% and 39% for predicting no change", "least_change_taken_as_resolved": "26%"}, "mean bond length": {"bar": "missed, with an error in a change of 2.7% among films, against a bar of 2% and 22% for predicting no change", "least_change_taken_as_resolved": "4%"}, "mean coordination number": {"bar": "missed, with an error in a change of 13% (15% among films), against a bar of 10% and 69% for predicting no change", "least_change_taken_as_resolved": "17%"}}}, "atoms_in_the_cell": {"Al": 14, "Hf": 23, "O": 67}, "density_g_per_cm3": 7.73, "youngs_modulus_gpa": 157.875, "mean_coordination": 5.649, "mean_bond_length_angstrom": 2.017, "formation_energy_ev_per_atom": -3.574, "bulk_modulus_gpa": 156.527, "shear_modulus_gpa": 59.267, "failures": [], "structure_from_the_learned_potential": {"cubic_cell_side_angstrom": 10.617, "positions_angstrom": {"Al": [[1.342, 3.405, 3.867], [4.04, 5.29, 1.209], [10.02, 2.94, 6.042], [0.555, 5.17, 1.521], [10.194, 8.35, 2.784], [4.863, 7.04, 9.244], [6.865, 2.383, 5.468], [9.895, 5.027, 7.651], [7.121, 4.127, 2.764], [9.58, 5.725, 4.45], [7.054, 5.133, 5.676], [2.282, 7.647, 1.405], [3.942, 4.423, 5.307], [1.764, 6.405, 4.18]], "Hf": [[0.268, 8.041, 6.755], [9.95, 2.131, 1.576], [6.273, 10.432, 7.629], [2.229, 10.585, 7.956], [6.757, 0.591, 2.747], [1.995, 3.222, 7.616], [4.477, 10.036, 0.346], [9.871, 1.191, 8.539], [3.931, 0.892, 5.238], [2.265, 2.468, 0.073], [9.811, 0.408, 4.737], [5.206, 4.034, 8.558], [3.97, 8.173, 6.608], [8.373, 4.664, 10.465], [9.881, 8.79, 9.964], [4.981, 6.952, 3.786], [7.111, 7.9, 1.057], [7.694, 8.417, 4.91], [4.506, 2.582, 2.577], [1.919, 6.163, 9.441], [2.034, 0.23, 2.599], [7.352, 1.462, 10.326], [7.504, 7.349, 8.042]], "O": [[3.77, 2.736, 9.075], [4.196, 10.159, 6.885], [5.166, 8.03, 0.063], [8.353, 0.953, 1.588], [6.543, 3.719, 6.616], [5.979, 5.948, 8.325], [9.242, 2.554, 10.167], [3.593, 4.394, 7.027], [4.821, 0.628, 3.379], [3.489, 1.106, 1.122], [3.871, 6.852, 2.13], [0.319, 9.904, 8.414], [7.849, 5.027, 4.075], [8.481, 3.724, 1.724], [9.775, 9.15, 5.557], [5.531, 8.354, 5.206], [1.348, 1.623, 8.941], [2.12, 5.851, 0.929], [6.714, 3.369, 9.71], [3.205, 7.245, 4.896], [0.438, 6.641, 5.302], [2.048, 8.861, 6.81], [9.222, 8.393, 1.311], [2.663, 4.829, 4.092], [5.404, 4.649, 2.434], [1.209, 7.9, 10.448], [1.738, 4.18, 9.433], [9.098, 10.614, 10.001], [5.57, 8.349, 8.056], [1.126, 7.407, 2.755], [9.139, 7.363, 3.797], [3.509, 3.631, 1.18], [7.816, 8.264, 9.82], [2.932, 9.28, 1.63], [7.81, 1.166, 8.168], [9.371, 4.694, 5.964], [5.978, 0.967, 5.972], [3.234, 9.966, 9.451], [2.505, 10.371, 4.483], [10.571, 2.07, 3.58], [4.439, 2.859, 4.767], [5.855, 0.247, 9.591], [6.262, 9.772, 1.472], [7.583, 9.164, 6.868], [6.678, 2.584, 3.647], [0.235, 4.964, 3.323], [8.602, 2.089, 5.366], [9.544, 7.801, 8.19], [0.903, 1.008, 0.975], [2.533, 2.163, 3.293], [0.885, 3.472, 1.319], [10.082, 5.631, 0.261], [3.332, 7.096, 8.29], [7.968, 10.292, 4.112], [0.128, 10.005, 3.124], [2.756, 1.579, 6.757], [7.724, 6.705, 6.091], [7.157, 5.939, 0.739], [0.707, 6.051, 7.836], [5.998, 1.888, 1.268], [10.527, 1.108, 6.499], [8.503, 5.462, 8.576], [5.348, 5.511, 5.13], [6.7, 7.683, 3.108], [1.096, 3.421, 5.646], [4.242, 5.492, 10.044], [10.318, 3.295, 7.806]]}}, "structure_relaxed_by_dft": {"cubic_cell_side_angstrom": 10.607, "positions_angstrom": {"Al": [[1.344, 3.402, 3.862], [4.043, 5.285, 1.21], [10.006, 2.932, 6.025], [0.55, 5.152, 1.501], [10.189, 8.341, 2.778], [4.851, 7.035, 9.234], [6.856, 2.379, 5.465], [9.872, 5.019, 7.636], [7.121, 4.129, 2.75], [9.571, 5.72, 4.435], [7.071, 5.13, 5.671], [2.282, 7.638, 1.407], [3.957, 4.421, 5.303], [1.763, 6.395, 4.178]], "Hf": [[0.267, 8.024, 6.749], [9.948, 2.111, 1.571], [6.257, 10.421, 7.627], [2.225, 10.581, 7.947], [6.751, 0.592, 2.76], [1.986, 3.224, 7.595], [4.479, 10.026, 0.358], [9.856, 1.196, 8.534], [3.93, 0.893, 5.235], [2.273, 2.454, 0.062], [9.806, 0.398, 4.738], [5.19, 4.041, 8.558], [3.957, 8.162, 6.61], [8.36, 4.643, 10.438], [9.861, 8.792, 9.952], [4.969, 6.955, 3.788], [7.104, 7.895, 1.055], [7.678, 8.411, 4.905], [4.503, 2.588, 2.568], [1.893, 6.149, 9.442], [2.045, 0.224, 2.602], [7.339, 1.452, 10.321], [7.493, 7.349, 8.037]], "O": [[3.775, 2.717, 9.07], [4.186, 10.152, 6.883], [5.156, 8.017, 0.066], [8.339, 0.96, 1.597], [6.545, 3.718, 6.606], [5.975, 5.949, 8.321], [9.235, 2.555, 10.156], [3.597, 4.387, 7.02], [4.806, 0.621, 3.368], [3.493, 1.108, 1.132], [3.867, 6.848, 2.127], [0.309, 9.905, 8.418], [7.849, 5.032, 4.057], [8.481, 3.716, 1.713], [9.768, 9.139, 5.556], [5.52, 8.355, 5.207], [1.345, 1.629, 8.926], [2.114, 5.841, 0.931], [6.709, 3.368, 9.7], [3.197, 7.231, 4.902], [0.433, 6.624, 5.299], [2.041, 8.845, 6.823], [9.209, 8.383, 1.309], [2.669, 4.822, 4.094], [5.402, 4.645, 2.426], [1.203, 7.901, 10.444], [1.751, 4.169, 9.42], [9.075, 0.009, 10.007], [5.554, 8.341, 8.051], [1.133, 7.411, 2.765], [9.134, 7.36, 3.791], [3.491, 3.635, 1.189], [7.8, 8.276, 9.808], [2.937, 9.267, 1.633], [7.798, 1.162, 8.158], [9.35, 4.686, 5.95], [5.97, 0.963, 5.962], [3.234, 9.975, 9.449], [2.494, 10.349, 4.492], [10.563, 2.074, 3.583], [4.449, 2.855, 4.765], [5.846, 0.242, 9.586], [6.273, 9.773, 1.463], [7.572, 9.159, 6.865], [6.676, 2.585, 3.638], [0.242, 4.958, 3.307], [8.588, 2.075, 5.365], [9.535, 7.792, 8.183], [0.913, 0.993, 0.966], [2.53, 2.159, 3.295], [0.878, 3.459, 1.299], [10.092, 5.612, 0.215], [3.317, 7.081, 8.292], [7.959, 10.286, 4.115], [0.125, 10.002, 3.108], [2.75, 1.58, 6.746], [7.732, 6.706, 6.086], [7.162, 5.927, 0.745], [0.698, 6.035, 7.823], [5.99, 1.886, 1.266], [10.526, 1.111, 6.494], [8.482, 5.456, 8.559], [5.359, 5.512, 5.128], [6.692, 7.688, 3.107], [1.093, 3.424, 5.642], [4.25, 5.477, 10.035], [10.297, 3.29, 7.796]]}}, "run_times": ["melt and quench on the learned potential PET-MAD-S 1.6, 6 runs (96 to 104 atoms): 3,373 to 3,731 s each on 4 vCPUs (Intel Xeon).", "r²SCAN+rVV10 relaxation in VASP, 6 runs (96 to 104 atoms): 254 to 562 s each on 16 vCPUs (AMD EPYC, Intel Xeon).", "r²SCAN response to a field in VASP, 4 runs (96 to 104 atoms): 673 to 1,293 s each on 16 vCPUs (AMD EPYC, Intel Xeon).", "r²SCAN+rVV10 force constants in VASP, 4 runs (96 to 104 atoms): 468 to 662 s each on 16 vCPUs (AMD EPYC).", "r²SCAN+rVV10 elastic constants in VASP, 6 runs (96 to 104 atoms): 765 to 1,369 s each on 16 vCPUs (AMD EPYC, Intel Xeon).", "HSE06 levels in VASP, 4 runs (96 to 104 atoms): 140 to 217 s each on 16 vCPUs (AMD EPYC, Intel Xeon).", "r²SCAN optical spectrum in VASP, 4 runs (96 to 104 atoms): 490 to 588 s each on 16 vCPUs (AMD EPYC, Intel Xeon)."]}